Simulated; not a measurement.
{"formula": "SmSI", "space_group": "R-3m", "property": "lattice thermal conductivity", "of": {"temperature_K": 600}, "method": {"name": "the phonons' Boltzmann equation with three-phonon, four-phonon and isotope scattering, and wave-like tunnelling between branches, on forces from r²SCAN+rVV10", "program": "Our DFT code, phono3py 4.13 and FourPhonon 1.3, with our own scripts for the force constants", "known_error": "In our test of r²SCAN+rVV10 near 300 K on 14 crystals of layers or chains, and none of molecules, it was typically a factor of 1.4 from the measured value, and mostly too high."}, "notes": ["The conductivity is a mean over directions, for the perfect lattice as it is at 0 K, whether or not that survives to this temperature.", "The force constants were fitted to the forces in 124 randomly displaced supercells, with Born charges found by perturbation theory in our DFT code with r²SCAN.", "Across weak bonds the value is the least sure: in three layered crystals, other random supercells moved it by 11 to 24%, and the ratio of the best direction to the worst by up to 37%.", "The strongest bonds set the cubic forces' share, which says little of a loosely held atom.", "The carriers' medians are weighted by the heat that each mode carries, and that of the free path needn't be the product of the other two. These medians follow whichever modes still carry the heat, so more scattering can raise them.", "The carriers' speed along a direction is only its part that way, and the figures that name no direction are of the mean.", "Branches are counted from the lowest at each wavevector.", "The phonons' mesh has 2,025 wavevectors, and a listed mode's share of the heat is that of all its equivalent wavevectors together. The modes nearest Γ also stand for the longer waves that the mesh misses, so their shares, and those of the lowest frequencies, depend on the mesh.", "Tunnelling between branches is in the conductivity, and is left out of the shares of the heat and of the medians.", "The grains' walls are taken to scatter every phonon. The values by axis within one grain have the bulk crystal's tunnelling.", "The 4f levels of Sm, which scatter phonons and hold heat in a real crystal, are left out.", "Wavevectors q are in the reciprocal axes of the conventional cell.", "Our tests of these vibrations against measurement had no crystal with a partly filled 4f shell in the core.", "The values leave out spin–orbit coupling.", "The remaining notes are on the crystal's structure and ground state.", "Sm is calculated as trivalent, with its 4f electrons held in the core, so their moment and levels are left out. Its PAW file is pslibrary's, regenerated with an added f projector that was set by agreement with VASP.", "Sm's empty 4f level may really lie below the conduction band, and narrow the gap.", "The gap in r²SCAN+rVV10 is usually too narrow, unless a real 4f level lies inside it.", "With spin–orbit coupling a gap in r²SCAN+rVV10 is usually too narrow, so it needn't be nearer the real one than the gap without.", "The ground state's values with spin–orbit coupling are our DFT code's without it, plus the changes that VASP finds in r²SCAN, since our DFT code can't add it with our PAW files that hold 4f electrons in the core."], "caution": "The crystal's structure or ground state is in some doubt; see the notes after the results.", "structure": {"cell": {"a": 4.552, "c": 32.735}, "sites": [["Sm", "6c", 0, 0, 0.1119], ["S", "6c", 0, 0, 0.1982], ["I", "6c", 0, 0, 0.3842]], "relaxed_in": "r²SCAN+rVV10", "starting_structure": "a measured one from the Crystallography Open Database"}, "values": {"conductivity_W_per_m_K": 1.1, "conductivity_by_axis_W_per_m_K": {"a": 1.4, "b": 1.4, "c": 0.38}, "isotopically_pure_conductivity_W_per_m_K": 1.1, "conductivity_in_100_nm_grains_W_per_m_K": 0.9, "conductivity_by_axis_within_one_100_nm_grain_W_per_m_K": {"a": 1.2, "b": 1.2, "c": 0.26}, "frequency_below_which_heat_is_carried_in_100_nm_grains_cm-1": {"50%": 43, "90%": 105}, "percent_of_heat_by_the_lowest_three_branches_in_100_nm_grains": 75, "lattice_thermal_diffusivity_mm2_per_s": 0.85, "isochoric_heat_capacity_MJ_per_m3_K": 1.25, "heat_carriers": {"median_free_path_nm": 9.5, "median_speed_km_per_s": 1.5, "median_lifetime_ps": 5.7, "percent_of_heat_capacity_that_carries_half_the_heat": 2.8}, "heat_carriers_along_the_best_direction": {"median_speed_km_per_s": 1.3, "median_lifetime_ps": 5.4, "percent_of_heat_capacity_that_carries_half_the_heat": 2.1}, "heat_carriers_along_the_worst_direction": {"median_speed_km_per_s": 1.1, "median_lifetime_ps": 33, "percent_of_heat_capacity_that_carries_half_the_heat": 0.09}, "frequency_below_which_heat_is_carried_cm-1": {"50%": 36, "90%": 95}, "percent_of_heat_by_frequency_cm-1": {"0 to 25": 30, "25 to 50": 37, "50 to 75": 19, "75 to 100": 5, "100 to 125": 2, "125 to 150": 2, "150 to 175": 0, "175 to 200": 0, "200 to 225": 0, "over 225": 5}, "percent_of_heat_by_branch": {"1": 23, "2": 31, "3": 25, "4": 3, "5": 4, "6": 2, "7 to 18": 13}, "modes_that_carry_the_most_heat": [{"branch": 3, "at": "q = (0, 0, 1/3)", "equivalent_wavevectors": 2, "frequency_cm-1": 8, "speed_km_per_s": 2.2, "lifetime_ps": 180, "percent_of_heat": 2.3}, {"branch": 3, "at": "q = (1/15, 0, 0)", "equivalent_wavevectors": 6, "frequency_cm-1": 18, "speed_km_per_s": 3.2, "lifetime_ps": 16, "percent_of_heat": 2.2}, {"branch": 3, "at": "q = (0, 1/15, 1/3)", "equivalent_wavevectors": 6, "frequency_cm-1": 19, "speed_km_per_s": 3.0, "lifetime_ps": 22, "percent_of_heat": 2.1}, {"branch": 2, "at": "q = (1/15, 0, 0)", "equivalent_wavevectors": 6, "frequency_cm-1": 8, "speed_km_per_s": 1.5, "lifetime_ps": 46, "percent_of_heat": 1.4}, {"branch": 2, "at": "q = (1/15, 0, 1/3)", "equivalent_wavevectors": 6, "frequency_cm-1": 10, "speed_km_per_s": 1.5, "lifetime_ps": 60, "percent_of_heat": 1.4}, {"branch": 1, "at": "q = (1/15, 0, 0)", "equivalent_wavevectors": 6, "frequency_cm-1": 8, "speed_km_per_s": 1.5, "lifetime_ps": 40, "percent_of_heat": 1.3}, {"branch": 3, "at": "q = (1/15, 0, 1/3)", "equivalent_wavevectors": 6, "frequency_cm-1": 19, "speed_km_per_s": 3.0, "lifetime_ps": 12, "percent_of_heat": 1.2}, {"branch": 3, "at": "q = (1/15, 1/15, 1/3)", "equivalent_wavevectors": 12, "frequency_cm-1": 31, "speed_km_per_s": 2.8, "lifetime_ps": 8.6, "percent_of_heat": 1.1}], "heat_capacity_weighted_anharmonic_linewidth_percent_of_frequency": 4.0, "cubic_forces_at_classical_thermal_displacements_percent_of_harmonic": 26, "four_phonon_percent_of_heat_carrying_phonons_scattering": 14, "tunnelling_percent_of_conductivity": 8}, "ground_state": {"method": "r²SCAN+rVV10", "program": "our DFT code", "energy_above_hull_meV_per_atom": 0, "magnetic_order_without_4f_moments": "none"}, "notes_on_the_results": {"notes": ["The conductivity would be 18% higher without four-phonon scattering, and 2% lower in the relaxation-time approximation.", "Our own correction for the longest sound waves, which phono3py's mesh samples poorly, gives 6% of the conductivity.", "Tunnelling isn't calculated again for the mean values without four-phonon scattering, with one isotope of each element and in grains, but is held at 0.09 W/(m K).", "By the fitted force constants, the lowest optical mode at Γ is 49 cm⁻¹, moving the atoms mostly perpendicular to c, with 66% of its kinetic energy on I and 30% on Sm; and the lowest mode of the waves that double the cell, at q = (0, 0, 3/2), is 14 cm⁻¹, moving the atoms mostly perpendicular to c, with 52% of its kinetic energy on Sm, 37% on I and 11% on S. Under 40 cm⁻¹ the fit can be off by tens of cm⁻¹, and can hide a weak instability.", "A separate calculation of its harmonic spectrum, by frozen waves, found no imaginary mode at its own wavevectors.", "The remaining notes are on the crystal's structure and ground state.", "The ground state's band edges weren't searched for again with spin–orbit coupling, so its gap with that may be too wide."]}, "run_times": {"this_property": ["Drawing of randomly displaced supercells: 1 s on 4 vCPUs (AMD EPYC).", "Our DFT code, r²SCAN+rVV10 single point, 126 runs: from 8 s (18 atoms, 6 k-points) to 34 s (30 atoms, 6 k-points) on 4 vCPUs (AMD EPYC), summing to 41 min.", "Our DFT code, r²SCAN+rVV10 single point, 2 runs (30 atoms, 8 k-points): 12 to 13 s each on 16 vCPUs (AMD EPYC).", "Our DFT code, r²SCAN DFPT permittivity and Born charges with their ground state (6 atoms, 50 k-points, 72-point k-mesh for the field's response in a reduced basis, 560-point k-mesh for the sum of the electric susceptibility): 2.6 min on 4 vCPUs (AMD EPYC).", "phono3py and FourPhonon, phonon Boltzmann transport with three-phonon scattering and randomly sampled four-phonon processes, after a fit of force constants to given forces (6 atoms, 2,025 three-phonon q-points): 3.0 min on 16 vCPUs (AMD EPYC).", "Together these used 3.8 vCPU-hours."]}}